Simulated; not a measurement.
{"formula": "YbMgSn", "space_group": "P-62m", "property": "Bader charges", "method": {"name": "r²SCAN, with Bader's analysis of the density", "program": "our DFT code", "known_error": "In our tests on over 100 crystals, our DFT code's and VASP's mean charges of an element differed by 0.01 e in the median, and by about 0.3 e at most, in perchlorates, where our DFT code's match a calculation with all the electrons."}, "notes": ["Sites are numbered by element in the order of the structure's list, and are given only where an element's atoms differ by 0.05 e or more.", "A Bader charge is not an oxidation state: in a salt it's usually smaller, and in an alloy it also counts how the atoms share the space.", "Our own script averages the atoms' charges, and gives any maximum of the density on a bond between two like atoms of a non-metal or metalloid to those atoms.", "Electrons between the atoms, as in an electride, count as an atom's unless the density has a maximum there.", "The values leave out spin–orbit coupling.", "The remaining notes are on the crystal's structure and ground state.", "r²SCAN binds trivalent Yb too weakly, by about 0.6 eV for each Yb atom beyond its usual error, and divalent YbCl₂ by 0.4, in our tests against measurement. It also puts Yb's filled 4f levels too high, which narrows the gap of a compound of divalent Yb or closes it."], "caution": "The crystal's structure or ground state is in some doubt; see the notes after the results.", "structure": {"cell": {"a": 7.587, "c": 4.664}, "sites": [["Yb", "3f", 0.4259, 0, 0], ["Mg", "3g", 0.754, 0, 0.5], ["Sn", "1a", 0, 0, 0], ["Sn", "2d", "1/3", "2/3", 0.5]], "relaxed_in": "r²SCAN", "starting_structure": "a calculated one from the Materials Project"}, "values": {"mean_charges_e": {"Yb": 1.28, "Mg": 1.4, "Sn": -2.68}, "charges_of_unlike_sites_e": {"Sn1": -2.95, "Sn2": -2.55}, "mean_basin_volumes_Å3": {"Yb": 19.4, "Mg": 8.5, "Sn": 49.6}}, "ground_state": {"method": "r²SCAN", "program": "our DFT code", "energy_above_hull_meV_per_atom": 0, "magnetic_order": "none"}, "notes_on_the_results": {"notes": ["The remaining notes are on the crystal's structure and ground state.", "Learned potentials relaxed some other structures of this formula and put them higher, and DFT didn't calculate them, so one may still be lower.", "The ground state's bands, in r²SCAN, touch or overlap only slightly, and that functional can close a real gap.", "Spin–orbit coupling takes the ground state's density of states at the Fermi level from 0.16 to 2.01 per eV per atom. So large a change may come from a sharp peak, and is then unreliable."]}, "run_times": {"this_property": ["Our DFT code, r²SCAN single point with Bader charges (9 atoms, 539 k-points): 40 s on 4 vCPUs (AMD EPYC)."]}}